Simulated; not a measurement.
{"formula": "Ba2EuUO6", "space_group": "P2_1/c", "property": "Mössbauer parameters", "of": {"nucleus": "151Eu"}, "method": {"name": "r²SCAN", "program": "dft", "known_error": "In our tests its isomer shifts missed 26 measured ones by 1.3 mm/s on average, of a range of 14."}, "notes": ["The parameters are for atoms at rest. Velocities are for the γ ray of 21.54 keV. The coupling is eQVzz, for the ground level's tabulated quadrupole moment Q of +903 mb (Stone, IAEA, INDC(NDS)-0833, 2021).", "The isomer shift is against EuF₃, from the density at the nucleus by a straight line that is fitted to the measured shifts of 26 sites. It spreads the shifts of Eu(II) about half as widely again as they are measured. For Eu(III) it has held only in oxides and a fluoride. Beside Cl and Br, r²SCAN left that ion partly divalent, and its shift 4 mm/s too low. We haven't compared this nucleus's calculated couplings with measured ones.", "Spin–orbit coupling is left out, which can move the gradients at and beside Eu and U. In our tests it moved some heavy elements' by next to nothing, and Bi's in Bi₂Se₃ by over half.", "The gradients are those of the magnetic state, whose order, uneven filling of the orbitals or slight distortion can give a site a gradient or an asymmetry that the structure's symmetry forbids.", "In a metal, Eu that is really trivalent or of intermediate valence can come out too nearly divalent, with a shift that is several mm/s too low.", "The remaining notes are on the crystal's structure and ground state.", "r²SCAN can make the volume of a compound of divalent Eu 5% too small. It also binds trivalent Eu too weakly, by about 0.6 eV for each Eu atom beyond its usual error, in our test against measurement.", "A partly filled 5f shell has several states in r²SCAN, and a calculation can end in one that is up to 0.1 eV per atom above the lowest, with another gap and another ranking of the magnetic orders.", "The ground state's moments on uranium are the spins alone, without the orbital moments that spin–orbit coupling brings. The real moments on uranium, and their order, may be quite different, or they may vanish.", "r²SCAN can give a metal moments that are too large, or that the real one lacks, and can choose the wrong order."], "caution": "The crystal's structure or ground state is in some doubt; see the notes after the results.", "values": {"sites": {"Eu": {"isomer_shift_mm_per_s": -2.7, "quadrupole_coupling_mm_per_s": null}}}, "structure": {"cell": {"a": 6.232, "b": 6.218, "c": 10.74, "beta": 125.25}, "sites": [["Ba", "4e", 0.2566, 0.024, 0.75], ["Eu", "2a", 0, 0, 0], ["U", "2d", 0.5, 0, 0.5], ["O", "4e", 0.1857, 0.0205, 0.2638], ["O", "4e", 0.2752, 0.7086, 0.0398], ["O", "4e", 0.3376, 0.2329, 0.0448]], "relaxed_in": "r²SCAN", "starting_structure": "a guess, made by putting other elements into another crystal's structure, and relaxing or resizing it with learned potentials"}, "ground_state": {"method": "r²SCAN", "program": "dft", "energy_above_hull_meV_per_atom": 0, "magnetic_order": "ferromagnetic", "kind_of_order_is_decided_in_this_method": false}, "notes_on_the_results": {"notes": ["At Eu the calculation gives a quadrupole coupling eQVzz of +3.33 mm/s, from Vzz = +2.65 at 64° to its shortest bond (to O) and η = 0.74, with Vzz in 10²¹ V/m².", "No quadrupole coupling is given as a value, since the f shell isn't half full, and this calculation can't be relied on for which of its orbitals are filled.", "No hyperfine field is given, since in our tests at Eu and Gd its contact part was 3 to 8 times the whole measured field.", "The remaining notes are on the crystal's structure and ground state.", "Learned potentials relaxed some other structures of this formula and put them higher, and DFT didn't calculate them, so one may still be lower.", "Its Eu has a moment of about 6 μB, which marks it as trivalent, or nearly so. The real trivalent ion has no moment in its ground state, since its orbital moment, which is left out here, cancels its spin. r²SCAN also puts its one empty majority-spin 4f level at or just above the Fermi level, which closes any real gap or makes it far too narrow.", "The magnetic order is undecided, since the lowest states are too close to rank with confidence.", "r²SCAN puts europium's filled 4f states too high, which often closes a gap, and then makes its magnetic order unreliable. In that functional the crystal's electrons nearly fill whole bands, so the real one may well be a semiconductor. r²SCAN puts the filled 5f levels of uranium too high and the empty ones too low, which can close a gap, and then makes its magnetic order unreliable. Such salts are usually insulators, so the real crystal may well have a gap."]}, "run_times": {"this_property": ["r²SCAN single point with electric field gradients, 2 runs (20 atoms, spin-polarised): 7.2 min (280 k-points) and 9.1 min (500 k-points) on 16 vCPUs (Intel Xeon)."]}}